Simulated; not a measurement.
{"formula": "Cs2SrH4", "space_group": "I4/mmm", "property": "Bader charges", "method": {"name": "r²SCAN+rVV10, with Bader's analysis of the density", "program": "our DFT code", "known_error": "In our tests on over 100 crystals, our DFT code's and VASP's mean charges of an element differed by 0.01 e in the median, and by about 0.3 e at most, in perchlorates, where our DFT code's match a calculation with all the electrons."}, "notes": ["A Bader charge is not an oxidation state: in a salt it's usually smaller, and in an alloy it also counts how the atoms share the space.", "Our own script averages the atoms' charges, and gives any maximum of the density on a bond between two like atoms of a non-metal or metalloid to those atoms.", "The remaining notes are on the crystal's structure and ground state.", "The gap in r²SCAN+rVV10 is typically 20 to 30% too narrow, by our tests."], "values": {"mean_charges_e": {"Cs": 0.77, "Sr": 1.51, "H": -0.76}, "mean_basin_volumes_Å3": {"Cs": 41.8, "Sr": 20.0, "H": 18.3}}, "structure": {"cell": {"a": 4.78, "c": 15.642}, "sites": [["Cs", "4e", 0, 0, 0.352], ["Sr", "2a", 0, 0, 0], ["H", "4c", 0, 0.5, 0], ["H", "4e", 0, 0, 0.1577]], "relaxed_in": "r²SCAN+rVV10", "starting_structure": "a calculated one, made by putting other elements into a structure from the Materials Project or the Crystallography Open Database and relaxing it with the learned potential PET-OMat"}, "ground_state": {"method": "r²SCAN+rVV10", "program": "our DFT code", "energy_above_hull_meV_per_atom": 23, "magnetic_order": "none"}, "run_times": {"this_property": ["Our DFT code, r²SCAN+rVV10 single point with Bader charges (7 atoms, 243 k-points): 14 s on 4 vCPUs (Intel Xeon)."]}}